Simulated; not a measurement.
{"formula": "MnTeS4", "space_group": "P2/m", "property": "band gap", "method": {"name": "HSE06, without phonons or spin–orbit coupling", "program": "dft", "known_error": "In our tests on 44 magnetic insulators of 3d metals, HSE06 missed the measured gap, mostly an edge of absorption, by 0.7 eV on average, and was usually too wide."}, "notes": ["Whether the gap is direct is judged in the zone of the magnetic cell, which is twice as large as the crystal's primitive cell and folds its bands.", "HSE06 can hold up moments and open a false gap in a compound that is really a metal, as many with one d electron or a mixed valence are.", "HSE06 with spin–orbit coupling isn't set up here for magnets.", "Spin–orbit coupling, which is left out, may change this gap.", "The remaining notes are on the crystal's structure and ground state.", "r²SCAN+rVV10 can give a metal moments that are too large, or that the real one lacks, and can choose the wrong order."], "caution": "The crystal's structure or ground state is in some doubt; see the notes after the results.", "values": {"band_gap_eV": 0.09, "gap_type": "indirect", "least_direct_gap_eV": 0.37, "band_gap_with_spin_orbit_eV": null}, "structure": {"cell": {"a": 6.32, "b": 3.559, "c": 5.664, "beta": 91.52}, "sites": [["Mn", "1a", 0, 0, 0], ["Te", "1e", 0.5, 0.5, 0], ["S", "2m", 0.302, 0, 0.2543], ["S", "2n", 0.1349, 0.5, 0.7674]], "relaxed_in": "r²SCAN+rVV10", "starting_structure": "a calculated one from the Alexandria database"}, "ground_state": {"method": "r²SCAN+rVV10", "program": "dft", "energy_above_hull_meV_per_atom": 88, "band_gap_eV": 0.0, "band_gap_with_spin_orbit_eV": 0.0, "magnetic_order": "antiferromagnetic"}, "notes_on_the_results": {"notes": ["The remaining notes are on the crystal's structure and ground state.", "The ground state's bands, in r²SCAN+rVV10, touch or overlap only slightly, and that functional can close a real gap."]}, "run_times": {"this_property": ["HSE06 single point with band energies, 3 runs (12 atoms, 70 k-points, spin-polarised): from 27 s to 51 s (both of those: bands at 8 k-points) on 16 vCPUs (AMD EPYC), summing to 1.9 min.", "PBEsol+U single point, 6 runs (12 atoms, 12 k-points, spin-polarised): 7 to 9 s each on 4 vCPUs (AMD EPYC), summing to 46 s.", "PBEsol+U search for the lowest filling of the orbitals (12 atoms, 12 k-points, spin-polarised, light settings): 10 s on 4 vCPUs (AMD EPYC).", "Together these used 35 vCPU-minutes."]}}